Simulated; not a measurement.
{"formula": "TeI4", "space_group": "I4_1/amd", "property": "relaxed structure and ground state", "method": {"name": "optB86b-vdW", "program": "VASP 6.6.1", "in_general": "The crystal is relaxed with density functional theory in VASP, a plane-wave PAW code, using optB86b-vdW, a nonlocal van der Waals functional, with spin. DFT starts from a learned potential's guess (PET-MAD or PET-OMat) where that lies near the starting structure, and from the starting structure too where the guess goes far. A few collinear magnetic orders are tried wherever a moment survives, and the relaxation keeps the starting symmetry unless such an order lowers it. All this is at 0 K, for perfectly ordered crystals, without zero-point energy, spin–orbit coupling or a Hubbard U. VASP gives the energies, forces and stresses, and our own optimiser moves the atoms and the cell, with the stress corrected for the finite cutoff.", "caveats": ["Spin–orbit coupling, which is left out, may narrow this gap. In our tests on 207 iodides, pooled over methods from PBE and r²SCAN to hybrids and G₀W₀, it took 0.2 eV off the gap in the median, and up to 0.5."]}, "values": {"volume_Å3_per_atom": 41.56, "density_g_per_cm3": 5.08, "formation_energy_eV_per_atom": -0.095, "band_gap_eV": 1.38, "least_direct_gap_eV": 1.42, "magnetic_order": "none"}, "structure": {"origin_choice": 2, "cell": {"a": 16.842, "c": 11.721}, "sites": [["Te", "16h", 0, 0.1105, 0.2291], ["I", "16h", 0, 0.1192, 0.5064], ["I", "16h", 0, 0.1262, -0.0085], ["I", "32i", 0.1255, 0.0001, 0.2409]], "relaxed_in": "optB86b-vdW", "starting_structure": "a calculated one from the Materials Project", "before_relaxation": {"space_group": "I4_1/amd", "origin_choice": 2, "cell": {"a": 17.337, "c": 12.095}, "sites": [["Te", "16h", 0, 0.1116, 0.23], ["I", "16h", 0, 0.124, 0.5014], ["I", "16h", 0, 0.1259, 0.0015], ["I", "32i", 0.1201, 0.0045, 0.2399]]}}, "notes_on_the_results": {"notes": ["Relaxed TeI₄: space group I4_1/amd, 40 atoms in the primitive cell, 41.56 Å³ per atom, 5.08 g/cm³", "Neighbours: Te has 6 I (3 at 2.80 to 2.82 and 3 at 3.23 to 3.25 Å). I1 has 3 Te (2 at 3.23 and 1 at 3.25 Å). I2 has 1 Te at 2.80 Å. I3 has 1 Te at 2.82 Å.", "The strongest bonds, judged by their lengths, form separate Te₄I₁₆ groups, and the shortest contact between those is I–I at 4.02 Å.", "Formation energy: −0.095 eV per atom, from trigonal Te (space group P3_121) and solid I₂ (space group Cmce).", "Magnetism: no moments survive from a start with parallel spins.", "Band gap (optB86b-vdW): 1.38 eV, indirect, from Γ to a point near k = (0.01, 0, 0.51). At their nearest, the two edges' k-points lie 0.28 Å⁻¹ apart. The least direct gap is 1.42 eV, at a point near k = (1, 0, 0.07). Spin–orbit coupling, which is left out, may narrow this gap. In our tests on 207 iodides, pooled over methods from PBE and r²SCAN to hybrids and G₀W₀, it took 0.2 eV off the gap in the median, and up to 0.5. Here k is in the reciprocal axes of the conventional cell."]}, "run_times": {"this_calculation": ["The learned potential PET-MAD, first guess at the structure, which DFT may not use (40 atoms): 12 s on 4 vCPUs (AMD EPYC).", "VASP, optB86b-vdW single point (40 atoms, 4 k-points, spin-polarised, light settings): 3.8 min on 32 vCPUs (AMD EPYC).", "The learned potential PET-OMat, finite-difference Hessian to precondition DFT's relaxation, 2 runs (40 atoms): 10 to 12 s each on 4 vCPUs (AMD EPYC).", "VASP, optB86b-vdW relaxation, 2 runs (40 atoms): 15 min (3×3×3 k-mesh, 3 steps) and 23 min (4 k-points, 6 steps) on 32 vCPUs (AMD EPYC).", "VASP, optB86b-vdW single point with band energies (40 atoms, 2×2×2 k-mesh, bands at 189 k-points): 41 min on 32 vCPUs (AMD EPYC).", "Together these used 44 vCPU-hours."]}}